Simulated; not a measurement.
{"formula": "SrTi(AsO4)2", "space_group": "C2/m", "property": "orbital make-up of the electronic states", "method": {"name": "r²SCAN, with Löwdin's projections of the states", "program": "our DFT code", "known_error": "In our tests on 61 crystals, our DFT code and VASP agreed within 0.05 eV on a centre and 1 point on a share nine times in ten, but another choice of orbitals often changes a share by 10 to 60% of itself, and typically moves a centre by 0.1 eV, or by 0.3 for an early metal's d and 0.7 for a metal's p."}, "notes": ["Our DFT code projects the states on free atoms' orbitals, made orthogonal by Löwdin's method, and our own script averages over energy, so counts and shares are approximate.", "A shell's centre is the mean energy of the middle 80% of its filled states, over all its element's atoms, and its marks are the means around their 10% and 90% points. Its count includes its share of the bonds, so a formally empty shell has one too.", "What a shell has below the lowest energy that is counted, as in the 2s bands of N, O and F, is left out, so its count can be short.", "Energies are from the valence-band top, and states are counted down to −12 eV, or −17 for As 4s. A shell may have gaps between its marks, so its centre is a mean and needn't be a level. Weight in a distant band can pull a mark far out, and the centre too.", "The shares of the highest filled and the lowest empty state are means over any states that are degenerate with them. Those within 0.3 eV can differ, since a flatter band nearby can outweigh that state.", "The rest of the states lies in shells that aren't named, such as most elements' outer s, or in no orbital, as between the atoms. Most metals' empty p shells aren't projected on, so their neighbours' counts and shares take in part of that weight.", "The empty d shell of Sr is projected on for the shares, and not for the counts.", "The d shell of Sr is wide enough to take in part of the neighbours' states, so its weight in the filled states can be too high.", "The remaining notes are on the crystal's structure and ground state.", "The gap in r²SCAN is typically 20 to 30% too narrow, by our tests."], "structure": {"cell": {"a": 8.223, "b": 5.46, "c": 7.42, "beta": 93.28}, "sites": [["Sr", "2a", 0, 0, 0], ["Ti", "2c", 0, 0, 0.5], ["As", "4i", 0.3685, 0, 0.7166], ["O", "4i", 0.2293, 0, 0.5412], ["O", "4i", 0.3012, 0, 0.9222], ["O", "8j", 0.0136, 0.2463, 0.3058]], "relaxed_in": "r²SCAN", "starting_structure": "a calculated one, made by putting other elements into a structure from the Materials Project or the Crystallography Open Database and relaxing it with the learned potential PET-OMat"}, "values": {"filled_shells": {"Ti 3d": {"electrons_per_atom": 1.9, "centre_eV": -3.53, "lower_mark_eV": -6.5, "upper_mark_eV": -1.3}, "As 4s": {"electrons_per_atom": 0.5, "centre_eV": -8.3, "lower_mark_eV": -8.6, "upper_mark_eV": -7.1}, "As 4p": {"electrons_per_atom": 1.1, "centre_eV": -4.6, "lower_mark_eV": -5.6, "upper_mark_eV": -2.3}, "O 2p": {"electrons_per_atom": 5.0, "centre_eV": -2.3, "lower_mark_eV": -5.7, "upper_mark_eV": -0.6}}, "shares_within_0.3_eV_of_the_valence_band_top_percent": {"O 2p": 97, "As 4p": 1, "the rest": 1}, "shares_within_0.3_eV_of_the_conduction_band_bottom_percent": {"Ti 3d": 80, "O 2p": 8, "As 4s": 6, "As 4p": 2, "the rest": 4}, "shares_of_the_highest_filled_state_percent": {"O 2p": 98, "Ti 3d": 1, "the rest": 1}, "shares_of_the_lowest_empty_state_percent": {"Ti 3d": 78, "As 4s": 9, "O 2p": 7, "As 4p": 1, "the rest": 5}}, "ground_state": {"method": "r²SCAN", "program": "our DFT code", "energy_above_hull_meV_per_atom": 14, "magnetic_order": "none"}, "run_times": {"this_property": ["Our DFT code, r²SCAN single point with density of states, 2 runs (12 atoms, 144 k-points, 1,152-point k-mesh for the density of states): 21 to 24 s each on 16 vCPUs (AMD EPYC).", "Of these, the runs added for the analysis of the shells (methods run: r²SCAN) used 5.6 vCPU-minutes.", "Of these, the runs added for the analysis of the band edges (methods run: r²SCAN) used 6.4 vCPU-minutes.", "A calculation may also rest on runs that weren't added for it."]}}